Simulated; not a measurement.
{"formula": "Sb3O(PO4)3", "space_group": "P2_1/m", "property": "Bader charges", "method": {"name": "r²SCAN, with Bader's analysis of the density", "program": "our DFT code", "known_error": "In our tests on over 100 crystals, our DFT code's and VASP's mean charges of an element differed by 0.01 e in the median, and by about 0.3 e at most, in perchlorates, where our DFT code's match a calculation with all the electrons."}, "notes": ["Sites are numbered by element in the order of the structure's list, and are given only where an element's atoms differ by 0.05 e or more.", "A Bader charge is not an oxidation state: in a salt it's usually smaller, and in an alloy it also counts how the atoms share the space.", "Our own script averages the atoms' charges, and gives any maximum of the density on a bond between two like atoms of a non-metal or metalloid to those atoms.", "The values leave out spin–orbit coupling.", "The remaining notes are on the crystal's structure and ground state.", "The gap in r²SCAN is typically 20 to 30% too narrow, by our tests."], "values": {"mean_charges_e": {"Sb": 2.48, "P": 3.88, "O": -1.47}, "charges_of_unlike_sites_e": {"Sb1": 2.13, "Sb2": 2.15, "Sb3": 3.15, "P1": 3.88, "P2": 3.84, "P3": 3.91, "O1": -1.48, "O2": -1.49, "O3": -1.5, "O4": -1.44, "O5": -1.41, "O6": -1.48, "O7": -1.25, "O8": -1.52, "O9": -1.51, "O10": -1.49}, "mean_basin_volumes_Å3": {"Sb": 15.5, "P": 2.9, "O": 16.6}}, "structure": {"cell": {"a": 7.891, "b": 6.607, "c": 11.384, "beta": 91.37}, "sites": [["Sb", "2a", 0, 0, 0], ["Sb", "2e", 0.2493, 0.25, 0.5248], ["Sb", "2e", 0.6582, 0.25, 0.8085], ["P", "2e", 0.2354, 0.25, 0.2244], ["P", "2e", 0.3398, 0.25, 0.8868], ["P", "2e", 0.8391, 0.25, 0.5418], ["O", "2e", 0.0195, 0.25, 0.5979], ["O", "2e", 0.0784, 0.25, 0.1388], ["O", "2e", 0.1695, 0.25, 0.3502], ["O", "2e", 0.4118, 0.25, 0.7569], ["O", "2e", 0.5195, 0.25, 0.9521], ["O", "2e", 0.7116, 0.25, 0.6443], ["O", "2e", 0.874, 0.25, 0.8898], ["O", "4f", 0.1955, 0.5634, 0.5317], ["O", "4f", 0.2409, 0.0588, 0.9107], ["O", "4f", 0.3434, 0.0608, 0.1999]], "relaxed_in": "r²SCAN", "starting_structure": "a calculated one from the Materials Project"}, "ground_state": {"method": "r²SCAN", "program": "our DFT code", "energy_above_hull_meV_per_atom": 127, "magnetic_order": "none"}, "notes_on_the_results": {"notes": ["The basins leave out 9% of the cell, where the density is under 0.001 electrons per bohr³."]}, "run_times": {"this_property": ["Our DFT code, r²SCAN single point with Bader charges (38 atoms, 72 k-points): 30 s on 16 vCPUs (AMD EPYC)."]}}